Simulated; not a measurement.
{"formula": "Zn4BeS5", "space_group": "I-4m2", "property": "spin–orbit splittings at the band edges", "method": {"name": "r²SCAN with spin–orbit coupling", "program": "dft", "known_error": "In our tests on 11 semiconductors with no atom heavier than tellurium, r²SCAN's split-off energies were typically 5% under the measured ones (in Carrier and Wei, arXiv:cond-mat/0403409), while its gaps are usually too narrow, and its spin splittings have had only one test against measurement (Sakano et al., arXiv:1205.3005)."}, "notes": ["The bands, and so the gap, were made self-consistent with spin–orbit coupling, with no atom moved.", "The remaining notes are on the crystal's structure and ground state.", "The gap in r²SCAN is typically 20 to 30% too narrow, by our tests."], "structure": {"cell": {"a": 3.726, "c": 26.626}, "sites": [["Zn", "4e", 0, 0, 0.1981], ["Zn", "4e", 0, 0, 0.4057], ["Be", "2a", 0, 0, 0], ["S", "2c", 0, 0.5, 0.25], ["S", "4f", 0, 0.5, 0.042], ["S", "4f", 0, 0.5, 0.6462]], "relaxed_in": "r²SCAN", "starting_structure": "a calculated one, made by putting other elements into a structure from the Materials Project or the Crystallography Open Database and relaxing it with the learned potential PET-OMat"}, "values": {"r²SCAN_gap_without_the_coupling_eV": 3.1, "r²SCAN_gap_with_the_coupling_eV": 3.08, "valence_top_at": "Γ", "conduction_bottom_at": "Γ", "valence_spin_splitting_meV": 0, "valence_spin_splitting_coefficient_α_eV_Å": "under 0.05", "conduction_spin_splitting_meV": 0, "conduction_spin_splitting_coefficient_α_eV_Å": "under 0.05"}, "ground_state": {"method": "r²SCAN", "program": "dft", "energy_above_hull_meV_per_atom": 22, "magnetic_order": "none"}, "notes_on_the_results": {"notes": ["Without the coupling, the valence edge at Γ has three levels within 180 meV. With it, the second pair of levels there lies 33 meV lower than the first, and the third 204 meV lower. The closest fit to one threefold level has a split-off energy of 56 meV. That doesn't count as a value, since unrelated levels can fit an energy so far under their spread by chance.", "Without the coupling, the conduction edge isn't a threefold level that lies clear of the other bands, so it gets no split-off energy.", "Spins at the valence edge: the band's two branches lie within 1 meV of each other. Near Γ they have no splitting that is linear in k, or one with a coefficient under 0.05 eV Å.", "Spins at the conduction edge: the band's two branches lie within 1 meV of each other. Near Γ they have no splitting that is linear in k, or one with a coefficient under 0.05 eV Å."]}, "run_times": {"this_property": ["r²SCAN+SOC single point with band energies (10 atoms, 49 k-points, with a search for the band edges): 75 s on 16 vCPUs (AMD EPYC)."]}}